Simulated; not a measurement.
{"formula": "Y4BiPSe2", "space_group": "P2/m", "property": "optical response and colour of a metal", "method": {"name": "r²SCAN+rVV10", "program": "dft", "known_error": "In our tests on 21 metals, its reflectance near 633 nm missed the measured one by 4 percentage points in the median, but by 19 to 28 in copper, TiN and AuAl₂, and in an earlier test by 38 in VN."}, "notes": ["The spectrum is that of independent particles, without local fields or spin–orbit coupling. The free electrons' damping isn't calculated, but taken as 0.1 eV. The transitions between bands are smeared by 0.1 eV, and their lifetimes, which would smooth peaks and dips, are left out.", "A reflectance is a flat surface's at normal incidence, and the colour is that of its mirror reflection in daylight. They and ε are means over polarisations. The film is free-standing and has that mean ε, and the sunlight is AM1.5G. The sphere is far smaller than the wavelength, and a value for a range is a mean over photon energy. The dip is the lowest clear local minimum from 390 to 750 nm, and its place is only rough.", "The lowest plasmon is taken as the first energy at which ε₁ rises through zero with an ε₂ under 2, or under 5 if that zero is sharp. The strongest peak of energy loss can lie far higher."], "structure": {"cell": {"a": 7.141, "b": 4.135, "c": 7.27, "beta": 109.36}, "sites": [["Y", "2m", 0.2394, 0, 0.728], ["Y", "2n", 0.2528, 0.5, 0.2727], ["Bi", "1a", 0, 0, 0], ["P", "1f", 0, 0.5, 0.5], ["Se", "1e", 0.5, 0.5, 0], ["Se", "1g", 0.5, 0, 0.5]], "relaxed_in": "r²SCAN+rVV10", "starting_structure": "a calculated one from the Alexandria database"}, "values": {"unscreened_plasma_energy_of_free_electrons_eV": 3.94, "least_unscreened_plasma_energy_over_polarisations_eV": 3.3, "polarisation_of_plasmon_and_onset": "in the direction in which the crystal conducts best", "lowest_plasmon_eV": 1.54, "interband_onset_eV": null, "width_of_clear_window_above_plasmon_eV": 0.0, "reflectance_percent": {"450 nm": 30, "550 nm": 26, "633 nm": 25, "650 nm": 25}, "permittivity_at_633_nm": {"ε1": 4.8, "ε2": 5.3}, "dip_in_reflectance": {"wavelength_nm": 740, "reflectance_percent": 22}, "interband_ε2": {"0.5 eV": 15, "0.75 eV": 4.7, "1 eV": 2.9, "1.25 eV": 8.0, "1.5 eV": 4.9, "2 eV": 5.2, "3 eV": 7.6, "5 eV": 7.9}, "colour_CIELAB": {"L*": 58, "a*": 0, "b*": -5, "C*": 5}, "sunlight_absorbed_by_an_opaque_piece_percent": 60, "daylight_through_a_10_nm_film_percent": 55, "width_of_hyperbolic_range_eV": 0.22, "absorption_of_a_small_sphere_in_water_um2_per_um3": {"400 to 700 nm": 12, "700 to 1350 nm": 15}, "mean_interband_ε2_from_800_to_2500_nm": 6.1}, "ground_state": {"method": "r²SCAN+rVV10", "program": "dft", "energy_above_hull_meV_per_atom": 63, "magnetic_order": "none"}, "notes_on_the_results": {"notes": ["The free electrons' plasma energy is 3.94 eV (4.3 along a, 4.1 along b and 3.3 perpendicular to the ab plane). The plasmon is given for light polarised in the direction in which the crystal conducts best. With the transitions between bands, the lowest plasmon lies at 1.54 eV, where that polarisation's ε₁ rises through zero and ε₂, with the free electrons' part, is 2.9. With such a loss a zero counts only if its width is under a fifth of its energy, and this one's width is 0.31 eV.", "Up to 8 eV, the mean ε₂ of the transitions between bands has local peaks of 7.8 at 1.3 eV and 8.5 at 5.4 eV. For light polarised in the direction in which the crystal conducts best, the ε₂ of the transitions between bands is already over 1 at 0.3 eV, the lowest energy that is looked at, so no onset is given. It is over 1 at the plasmon, so no clear window, in which it would stay under 1, opens there.", "At 633 nm, by axis, ε is 3.4 + 4.7i along b, 4.2 + 4.1i at 10° from a and 6.9 + 7.2i at 30° from c. Depending on the polarisation, the reflectance runs from 21 to 31%, a contrast of 10 points.", "Between 0.5 and 5 eV, a small sphere of it in water absorbs with its most prominent peak at 1.42 eV, where its cross-section for each volume is 25 μm² per μm³ and ε is −2.2 + 3.5i for the polarisation that absorbs most. By 5 eV that cross-section has risen further, to 40. The sphere's plasmon needs ε₁ near −3.5 and a small ε₂.", "From 0.91 eV to 1.13 eV the crystal is hyperbolic: ε₁ is negative for one polarisation and positive for another, and in both larger in size than ε₂. The loss matters least at 1.00 eV, where ε is −12 + 4.9i along b and 8.4 + 3.5i perpendicular to the ab plane. Its lower end is set by the positive ε₁, and just beyond it ε is 2.3 + 2.5i perpendicular to the ab plane. Its upper end is set by the positive ε₁, and just beyond it ε is 12 + 13i perpendicular to the ab plane."]}, "run_times": {"this_property": ["r²SCAN+rVV10 single point with independent-particle optics (8 atoms, 288 k-points, 72-point k-mesh for the optics, 126 bands, k·p interpolation between the k-points): 41 s on 16 vCPUs (Intel Xeon)."]}}